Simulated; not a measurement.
{"formula": "Sr2TeSe", "space_group": "R-3m", "property": "effective masses", "method": {"name": "r²SCAN+rVV10 without spin–orbit coupling or phonons, as the bare bands' conductivity masses, averaged over each edge's carriers at 300 K", "program": "The DFT code and BoltzTraP2 26.3.1", "known_error": "In our tests against HSE06 with spin–orbit coupling, r²SCAN's mean masses were 8% off for the electrons of 12 semiconductors and 13% off for the holes of nine, which were mostly too light."}, "notes": ["A carrier's mass is the harmonic mean over directions.", "The distance to the next band is the least at one k-point, among the states within 0.1 eV of the edge.", "Spin–orbit coupling on its heavy atoms can change the masses markedly.", "Spin–orbit coupling splits a degenerate valence top, and can make the holes' density-of-states mass lighter.", "Coordinates of k are in the reciprocal axes of the conventional cell.", "The remaining notes are on the crystal's structure and ground state.", "The gap in r²SCAN+rVV10 is typically 20 to 30% too narrow, by our tests.", "With spin–orbit coupling a gap in r²SCAN+rVV10 is usually too narrow, so it needn't be nearer the real one than the gap without."], "values": {"electron_mass_mₑ": 0.38, "electron_masses_by_direction_mₑ": {"in the ab plane": 0.37, "along c": 0.38}, "electron_density_of_states_mass_mₑ": 0.95, "effective_density_of_conduction_states_at_300_K_per_cm3": 2.3e+19, "conduction_bottom_at": "zone-boundary point k = (0, 0.5, 1)", "distance_to_the_next_conduction_band_eV": 2.16, "hole_mass_mₑ": 0.69, "hole_masses_by_direction_mₑ": {"in the ab plane": 0.59, "along c": 1.0}, "hole_density_of_states_mass_mₑ": 1.1, "effective_density_of_valence_states_at_300_K_per_cm3": 2.9e+19, "valence_top_at": "Γ", "distance_to_the_next_valence_band_eV": 0.0}, "structure": {"cell": {"a": 4.557, "c": 22.413}, "sites": [["Sr", "6c", 0, 0, 0.2449], ["Te", "3a", 0, 0, 0], ["Se", "3b", 0, 0, 0.5]], "relaxed_in": "r²SCAN+rVV10", "starting_structure": "a calculated one from the Alexandria database"}, "ground_state": {"method": "r²SCAN+rVV10", "program": "dft", "energy_above_hull_meV_per_atom": 17, "magnetic_order": "none"}, "notes_on_the_results": {"notes": ["Two bands meet at the valence top."]}, "run_times": {"this_property": ["r²SCAN+rVV10 single point with band energies, 4 runs (4 atoms, 64 k-points): from 7 s (bands at 58 k-points) to 16 s (bands at 257 k-points) on 4 vCPUs (AMD EPYC), summing to 48 s.", "r²SCAN+rVV10 single point with band energies, 2 runs (4 atoms, 64 k-points, bands at 320 k-points): 7 to 9 s each on 16 vCPUs (AMD EPYC).", "BoltzTraP2, band interpolation and Boltzmann transport (4 atoms, 4 bands, 729 irreducible k-points): 33 s on 4 vCPUs (AMD EPYC).", "Together these used 9.7 vCPU-minutes."]}}